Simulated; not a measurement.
{"formula": "BaLaIO6", "space_group": "P312", "property": "refractive index and optical absorption", "method": {"name": "r²SCAN by independent particles, moved to HSE06's gap, without excitons, local fields, phonons or spin–orbit coupling", "program": "dft", "known_error": "In our tests on 54 crystals with direct gaps over 1.2 eV, it missed the refractive index measured below the gap by 3% on average, while Abbe numbers were about a quarter too high, and absorption near the edge was often only half the measured."}, "notes": ["If p, d or f levels of I form a band edge, spin–orbit coupling mixes them, which can brighten a weak or forbidden transition, though not one that parity forbids. r²SCAN misplaces the f levels of La, so the transitions from or to them are unreliable.", "The onsets share the error of HSE06's gap. In our tests on 150 semiconductors to which it gave 1 to 4 eV, HSE06 missed the measured gap by 0.3 eV on average, and was up to about 1 eV too narrow in ionic ones.", "The remaining notes are on the crystal's structure and ground state.", "The gap in r²SCAN is typically 20 to 30% too narrow, by our tests."], "structure": {"cell": {"a": 5.872, "c": 5.379}, "sites": [["Ba", "1a", 0, 0, 0], ["La", "1d", "1/3", "2/3", 0.5], ["I", "1f", "2/3", "1/3", 0.5], ["O", "6l", 0.4054, 0.0649, 0.6996]], "relaxed_in": "r²SCAN", "starting_structure": "a calculated one from the Alexandria database"}, "values": {"refractive_index_at_long_wavelengths": 1.79, "electronic_permittivity": 3.21, "refractive_index_at_589_nm": 1.82, "refractive_index_at_589_nm_by_polarisation": {"across c": 1.85, "along c": 1.76}, "birefringence_at_long_wavelengths": 0.077, "birefringence_at_589_nm": 0.082, "abbe_number": 40, "onset_of_direct_absorption_at_1_per_μm_eV": 4.74, "onset_above_band_gap_eV": 0.85, "onset_of_direct_absorption_at_10_per_μm_eV": 5.24, "direct_absorption_at_589_nm_per_μm": 0, "efficiency_of_an_ideal_solar_cell_0.5_μm_thick_by_direct_absorption_percent": 0.0}, "ground_state": {"method": "r²SCAN", "program": "dft", "energy_above_hull_meV_per_atom": 93, "magnetic_order": "none"}, "notes_on_the_results": {"notes": ["Every transition is moved up by 1.09 eV, which makes the least direct gap 3.89 eV, as in HSE06. That is also its band gap.", "The transition across r²SCAN's least direct gap, at Γ, is forbidden or nearly so: its Kane energy 2|p|²/m is under 0.01 eV. The first transition at that point whose mean Kane energy is 1 eV or more lies 1.38 eV higher.", "Direct absorption that is under 1 per μm, but can still matter in a thick piece, begins at the least direct gap of 3.89 eV.", "The polarisations' onsets lie close together: their spread, from where one reaches 1 per μm to where all do, is 0.06 eV.", "Up to 11 eV, the mean ε₂, smoothed by 0.1 eV, has peaks of 1.2 at 6.0 eV and 8.1 at 10.3 eV."]}, "run_times": {"this_property": ["HSE06 single point with band energies (9 atoms, 80 k-points, bands at 3 k-points): 21 s on 16 vCPUs (Intel Xeon).", "r²SCAN single point with independent-particle optics (9 atoms, 150 k-points, 87 bands, k·p interpolation between the k-points): 52 s on 4 vCPUs (Intel Xeon).", "r²SCAN single point with independent-particle optics (9 atoms, 150 k-points, 1 k-point for the optics, 34 empty bands): 23 s on 4 vCPUs (Intel Xeon).", "Together these used 11 vCPU-minutes."]}}